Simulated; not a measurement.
{"formula": "C5H5BBrF4N", "space_group": "C2/c", "property": "band gap under pressure", "method": {"name": "r²SCAN+rVV10, from cells of slightly less and more volume with the shape and atoms relaxed, at 0 K", "program": "dft", "known_error": "In our tests of r²SCAN on nine mostly stiff crystals without moments, the gap's dE/d ln V was on average 1.0 eV from the measured one and its dE/dP 7 meV per GPa, though a soft crystal's error per GPa can be many times that."}, "notes": ["Its molecules, chains or layers are only weakly bound to one another, so the modulus, and any slope per GPa, is rough.", "The remaining notes are on the crystal's structure and ground state.", "In a crystal of molecules, the gap in r²SCAN+rVV10 was typically 35 to 45% narrower than by G₀W₀ in our tests."], "caution": "Some of these results are doubtful; see the notes after them.", "structure": {"cell": {"a": 5.141, "b": 22.645, "c": 7.176, "beta": 110.1}, "sites": [["C", "4e", 0, 0.1875, 0.25], ["C", "8f", 0.1316, 0.0964, 0.1446], ["C", "8f", 0.1347, 0.1572, 0.141], ["H", "4e", 0, 0.0232, 0.25], ["H", "8f", 0.2309, 0.0695, 0.0646], ["H", "8f", 0.2402, 0.1795, 0.0544], ["B", "4e", 0, 0.4311, 0.25], ["N", "4e", 0, 0.0683, 0.25], ["Br", "4e", 0, 0.2705, 0.25], ["F", "8f", 0.0008, 0.3954, 0.4091], ["F", "8f", 0.2372, 0.4672, 0.3081]], "relaxed_in": "r²SCAN+rVV10", "starting_structure": "a measured one from the Crystallography Open Database"}, "values": {"gap_slope_with_pressure_meV_per_GPa": 24.5, "gap_slope_with_log_volume_eV": -0.38, "least_direct_gap_slope_with_log_volume_eV": -0.41, "hydrostatic_bulk_modulus_GPa": 15.6}, "ground_state": {"method": "r²SCAN+rVV10", "program": "dft", "energy_above_hull_meV_per_atom": 174, "band_gap_eV": 3.93, "magnetic_order": "none"}, "notes_on_the_results": {"notes": ["With 2% less and more volume (steps of 0.02 in ln V), and the shape and atoms relaxed, the pressure changes by +0.34 and −0.29 GPa, which is a bulk modulus of 15.6 GPa. Each 1% of volume changes a by 0.55%, b by 0.16% and c by 0.12%, and the angles too.", "The r²SCAN+rVV10 gap changes by +9 meV when squeezed and by −6 meV when stretched, so dE/d ln V is −0.38 eV and dE/dP is 24.5 meV per GPa.", "The least direct gap changes by +9 meV when squeezed and by −7 meV when stretched, so its dE/d ln V is −0.41 eV and its dE/dP is 26.4 meV per GPa.", "Its elastic constants didn't settle whether the structure is mechanically stable, and these results are for it with its symmetry kept.", "A slope of under 1 eV in the volume is within the method's error, so even its sign is unsure.", "The remaining notes are on the crystal's structure and ground state.", "Its volume ends 7% smaller than in the measured structure from which it began. The calculation leaves out thermal and zero-point expansion."]}, "run_times": {"this_property": ["r²SCAN+rVV10 relaxation in a fixed cell, 9 runs (34 atoms, 135 k-points): from 15 s (1 step) to 65 s (7 steps) on 16 vCPUs, summing to 5.3 min.", "r²SCAN+rVV10 single point with band energies, 3 runs (34 atoms, 30 k-points, bands at 36 k-points): 7 to 14 s each on 16 vCPUs, summing to 33 s.", "Together these used 94 vCPU-minutes."]}}